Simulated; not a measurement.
{"formula": "ZrRhPtCu", "space_group": "Pmmm", "property": "optical response and colour of a metal", "method": {"name": "r²SCAN", "program": "dft", "known_error": "In our tests on 21 metals, its reflectance near 633 nm missed the measured one by 4 percentage points in the median, but by 19 to 28 in copper, TiN and AuAl₂, and in an earlier test by 38 in VN."}, "notes": ["The spectrum is that of independent particles, without local fields or spin–orbit coupling. The free electrons' damping isn't calculated, but taken as 0.1 eV. The transitions between bands are smeared by 0.1 eV, and their lifetimes, which would smooth peaks and dips, are left out.", "A reflectance is a flat surface's at normal incidence, and the colour is that of its mirror reflection in daylight. They and ε are means over polarisations. The film is free-standing and has that mean ε, and the sunlight is AM1.5G. The sphere is far smaller than the wavelength, and a value for a range is a mean over photon energy.", "r²SCAN puts the filled d bands of Cu too high, so any transitions from them begin too low, in a true metal by some tenths of an eV.", "The lowest plasmon is taken as the first energy at which ε₁ rises through zero with an ε₂ under 2, or under 5 if that zero is sharp. The strongest peak of energy loss can lie far higher. Over 8 eV ε₁ often grazes zero, so the plasmon can be many eV wide, and another zero could have counted. Its energy hasn't been tested against measurement."], "values": {"unscreened_plasma_energy_of_free_electrons_eV": 3.02, "least_unscreened_plasma_energy_over_polarisations_eV": 2.91, "polarisation_of_plasmon_and_onset": "none, as they are those of the mean ε", "lowest_plasmon_eV": 13.49, "interband_onset_eV": null, "reflectance_percent": {"450 nm": 63, "550 nm": 62, "633 nm": 60, "650 nm": 60}, "permittivity_at_633_nm": {"ε1": 26, "ε2": 40}, "interband_ε2": {"0.5 eV": 11, "0.75 eV": 11, "1 eV": 14, "1.25 eV": 19, "1.5 eV": 25, "2 eV": 42, "3 eV": 28, "5 eV": 8.2}, "colour_CIELAB": {"L*": 83, "a*": -1, "b*": 0, "C*": 1}, "sunlight_absorbed_by_an_opaque_piece_percent": 43, "daylight_through_a_10_nm_film_percent": 9, "width_of_hyperbolic_range_eV": 0.0, "absorption_of_a_small_sphere_in_water_um2_per_um3": {"400 to 700 nm": 7.0, "700 to 1350 nm": 1.8}, "mean_interband_ε2_from_800_to_2500_nm": 16}, "structure": {"cell": {"a": 3.694, "b": 3.959, "c": 4.146}, "sites": [["Zr", "1a", 0, 0, 0], ["Rh", "1f", 0.5, 0.5, 0], ["Pt", "1d", 0.5, 0, 0.5], ["Cu", "1g", 0, 0.5, 0.5]], "relaxed_in": "r²SCAN", "starting_structure": "a calculated one from the Alexandria database"}, "ground_state": {"method": "r²SCAN", "program": "dft", "energy_above_hull_meV_per_atom": 0, "magnetic_order": "none"}, "notes_on_the_results": {"notes": ["The free electrons' plasma energy is 3.02 eV (3.0 along a, 2.9 along b and 3.1 along c). The mean ε₁ first rises through zero at 0.49 eV, but with an ε₂ of 18 that is too damped to count as a plasmon. The lowest zero that is sharp, or has little loss, is the plasmon at 13.49 eV.", "Up to 8 eV, the mean ε₂ of the transitions between bands has a local peak of 44 at 2.2 eV. It is already over 1 at 0.3 eV, the lowest energy that is looked at, so no onset is given. A clear window, in which it stays under 1 just above the plasmon, is looked for only where the plasmon lies under 5 eV.", "At 633 nm, depending on the polarisation, it reflects 62% along a, 58% along b and 61% along c, a contrast of 3 points by the unrounded values.", "The absorption of a small sphere of it in water has no strong, clear peak between 0.5 and 5 eV, but rises to 60 μm² per μm³ by 5 eV. The sphere's plasmon needs ε₁ near −3.5 and a small ε₂.", "From 2.41 eV to 3.02 eV, ε₁ is negative for one polarisation and positive for another, and that is the widest of several such stretches. But to count as hyperbolic it has to be larger in size than ε₂ in both, and no such range is 0.05 eV wide. Within that stretch it comes nearest at 2.50 eV, where ε is 0.58 + 48i along a, 5.2 + 37i along b and −4.9 + 35i along c."]}, "run_times": {"this_property": ["r²SCAN single point with independent-particle optics (4 atoms, 1,008 k-points, 504-point k-mesh for the optics, 71 bands, k·p interpolation between the k-points): 40 s on 4 vCPUs (AMD EPYC)."]}}